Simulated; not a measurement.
{"formula": "Cu3O2(BO3)", "space_group": "P2_1/c", "property": "band gap and magnetic moments under pressure", "method": {"name": "r²SCAN, from cells of slightly less and more volume with the shape and atoms relaxed, at 0 K", "program": "dft", "known_error": "In our tests of r²SCAN on nine mostly stiff crystals without moments, the gap's dE/d ln V was on average 1.0 eV from the measured one and its dE/dP 7 meV per GPa, though a soft crystal's error per GPa can be many times that, and those tests say nothing of a magnet's slopes."}, "notes": ["The remaining notes are on the crystal's structure and ground state.", "r²SCAN can choose the wrong magnetic order, or give one to a crystal that really has none."], "caution": "The crystal's structure or ground state is in some doubt; see the notes after the results.", "values": {"gap_slope_with_pressure_meV_per_GPa": -33.9, "gap_slope_with_log_volume_eV": 1.73, "least_direct_gap_slope_with_log_volume_eV": 2.42, "log_moment_slope_with_log_volume": -0.45, "hydrostatic_bulk_modulus_GPa": 50.9}, "structure": {"cell": {"a": 3.261, "b": 9.351, "c": 11.868, "beta": 93.62}, "sites": [["Cu", "2a", 0, 0, 0], ["Cu", "2d", 0.5, 0, 0.5], ["Cu", "4e", 0.0924, 0.0218, 0.2755], ["Cu", "4e", 0.3936, 0.7325, 0.6231], ["B", "4e", 0.3557, 0.7373, 0.3702], ["O", "4e", 0.013, 0.5831, 0.6434], ["O", "4e", 0.2065, 0.128, 0.4116], ["O", "4e", 0.307, 0.6725, 0.2671], ["O", "4e", 0.3368, 0.6587, 0.4672], ["O", "4e", 0.4408, 0.618, 0.872]], "relaxed_in": "r²SCAN", "starting_structure": "a calculated one from the Materials Project"}, "ground_state": {"method": "r²SCAN", "program": "dft", "energy_above_hull_meV_per_atom": 24, "band_gap_eV": 0.19, "magnetic_order": "antiferromagnetic"}, "notes_on_the_results": {"notes": ["With 1% less and more volume (steps of 0.01 in ln V), and the shape and atoms relaxed, in the same magnetic order, the pressure changes by +0.55 and −0.47 GPa, which is a bulk modulus of 50.9 GPa. Each 1% of volume changes a by 0.74%, b by 0.25% and c by 0.03%, and the angles too.", "The r²SCAN gap changes by −18 meV when squeezed and by +17 meV when stretched, so dE/d ln V is 1.73 eV and dE/dP is −33.9 meV per GPa.", "The least direct gap changes by −24 meV when squeezed and by +24 meV when stretched, so its dE/d ln V is 2.42 eV and its dE/dP is −47.6 meV per GPa.", "The integral of the spin density's size, which is 0.22 μB per atom, changes by +0.47% when squeezed and by −0.44% when stretched, so d ln m/d ln V is −0.45.", "The remaining notes are on the crystal's structure and ground state.", "Without a U, the gap in r²SCAN of a compound with moments on an open d shell can be several times too narrow."]}, "run_times": {"this_property": ["r²SCAN relaxation in a fixed cell, 7 runs (36 atoms, 108 k-points, spin-polarised): from 1.7 min (2 steps) to 4.9 min (6 steps) on 16 vCPUs, summing to 21 min.", "r²SCAN single point with band energies, 3 runs (36 atoms, 108 k-points, spin-polarised): from 69 s (bands at 195 k-points) to 2.2 min (bands at 196 k-points) on 16 vCPUs, summing to 4.9 min.", "Together these used 6.8 vCPU-hours."]}}